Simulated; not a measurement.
{"formula": "Cu2PdCl4", "space_group": "I4/m", "property": "relaxed structure and formation energy", "method": {"name": "r²SCAN", "program": "dft", "known_error": "On oxides and halides in our tests, it missed measured formation enthalpies by 0.07 eV per atom and volumes by 1% on average. Its competing phases and elements may have used any of our builds. Put on one zero, their energies agreed within 0.13 meV per atom in nine of ten, but about one magnetic run in fifty ended in another state."}, "notes": ["A learned potential took the relaxation's first steps, and DFT finished it. No distortion of lower symmetry was looked for, except any that an order of spins or orbitals brings, so the crystal may be unstable against one.", "The hull is built from a list of measured and predicted phases of these elements, in the same method. Most of those were relaxed by a learned potential and then loosely by DFT, which in a few left the potential's cell as it was.", "In our tests the cohesive energies of 22 transition metals missed by 0.4 eV per atom on average, and a compound carries its elements' errors in proportion.", "The formation energy is relative to fcc Cu, fcc Pd (ferromagnetic in r²SCAN, unlike the real metal; the moments lower that metal by about 10 meV per Pd atom) and Cl₂ molecules.", "r²SCAN binds monovalent Cu in halides too weakly against divalent Cu and the metal, by 0.3 to 0.5 eV for each Cu atom in our tests against measurement. So it makes the real CuCl, CuBr and CuI unstable, and halides with less Cu too stable.", "r²SCAN puts Cu's and Ag's filled d levels too high, so such a compound's gap is typically 1 to 2 eV too narrow, and can close."], "values": {"formation_energy_eV_per_atom": -0.616, "energy_above_hull_meV_per_atom": 38, "cohesive_energy_eV_per_atom": 3.06, "band_gap_eV": 0.72, "gap_is_direct": false, "least_direct_gap_eV": 0.87, "density_g_per_cm3": 3.92, "volume_Å3_per_atom": 22.73, "magnetic_order": "none", "dimensions_of_bonding": 3, "is_polar": false, "nearest_neighbours_Å": {"Cu–Cl": 2.31, "Pd–Cl": 2.35}, "neighbours": {"Cu": "4 Cl at 2.31 Å [CuCl₄ tetrahedron, angles 96 to 117°]", "Pd": "4 Cl at 2.35 Å [PdCl₄ square]", "Cl": "2 Cu at 2.31 Å and 1 Pd at 2.35 Å"}, "shortest_distances_of_other_pairs_Å": {"Cu–Cu": 3.1, "Cu–Pd": 3.9}, "lowest_mixture_of_other_formulas": [{"formula": "Cu3Cl4", "space_group": "I-42m", "share_of_atoms": 0.667, "formation_energy_eV_per_atom": -0.693, "structure_is_from": "OQMD"}, {"formula": "PdCl2", "space_group": "R-3", "share_of_atoms": 0.286, "formation_energy_eV_per_atom": -0.67, "structure_is_from": "the Materials Project"}, {"formula": "Pd", "share_of_atoms": 0.048}], "energy_above_that_mixture_meV_per_atom": 38}, "structure": {"cell": {"a": 7.164, "c": 6.201}, "sites": [["Cu", "4d", 0, 0.5, 0.25], ["Pd", "2a", 0, 0, 0], ["Cl", "8h", 0.1325, 0.3003, 0]], "relaxed_in": "r²SCAN", "before_relaxation": {"source": "a calculated one from the Alexandria database", "space_group": "I4/m", "cell": {"a": 7.477, "c": 6.207}, "sites": [["Cu", "4d", 0, 0.5, 0.25], ["Pd", "2a", 0, 0, 0], ["Cl", "8h", 0.1118, 0.2969, 0]]}}, "notes_on_the_results": {"notes": ["Through its 4 Cl, Cu shares edges with 2 Cu, and corners with 4 Pd. Through its 4 Cl, Pd shares corners with 8 Cu.", "Another structure of this formula, one built by analogy with a form of Ag₂PdCl₄, in space group Cmce, lies 43 meV per atom above the crystal.", "No lower state came from starting with parallel or opposed spins.", "The band gap is indirect, from the zone-boundary point k = (0.5, 0.5, 0) to the zone-boundary point k = (1, 0, 0). The least direct gap lies at a point near k = (0.85, 0.04, 0). Here k is in the reciprocal axes of the conventional cell."]}, "run_times": {"relaxation_and_ground_state": ["The learned potential PET-MAD, first guess at the structure, which DFT may not use (7 atoms): 9 s on 4 vCPUs (AMD EPYC).", "r²SCAN single point, 4 runs (7 atoms): from 4 s (72 k-points, light settings) to 14 s (256 k-points) on 4 vCPUs (Intel Xeon), summing to 34 s.", "r²SCAN relaxation (7 atoms, 108 k-points, 6 steps): 9 s on 4 vCPUs (AMD EPYC).", "r²SCAN single point with band energies, 3 runs (7 atoms, 144 k-points): from 9 s (bands at 17 k-points) to 12 s (bands at 130 k-points) on 4 vCPUs, summing to 32 s.", "Together these used 5.6 vCPU-minutes."]}}